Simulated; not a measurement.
{"series": "Responses to fields and strains: AlN with 4 X on cation sites and 4 Ti on cation sites, in a cell of 48 formula units, as a film at 0% strain", "what_changes": "the element X", "about": "These values are gathered from the members' own records, and the series may have further members that aren't given here. A pair of members is compared in the methods that have both. The methods disagree on it if two put it in opposite orders, each by more than any stated margin, and it's otherwise too close to tell if one is within that margin. Signs are counted likewise. A percentage is null where the mean size is within the margin. Agreement between methods doesn't show that they're right.", "quantities": [{"quantity": "the wurtzite phase's static permittivity along c", "methods_and_checks": ["DFT, for one domain at 0 K, from structures that the learned potential PET-MAD proposed. Each functional has its own relaxations. Against measurements, the static permittivity of stress-free cells in r²SCAN+rVV10 had errors of −35 to +15% (9 values) in AlN and its alloys."], "members": [{"member": "Mg", "r²SCAN+rVV10": 10.92, "r²SCAN": 10.94, "PBEsol": 11.77, "LDA": 11.51}, {"member": "Ca", "r²SCAN+rVV10": 11.31, "r²SCAN": 11.37, "PBEsol": 12.18, "LDA": 11.88}, {"member": "Zn", "r²SCAN+rVV10": 11.44, "r²SCAN": 11.48, "PBEsol": 12.3, "LDA": 12.01}], "agreement": {"margin": 0.05, "all methods": {"on_each_member's_sign": {"agree": 3, "disagree": 0}, "on_each_pair's_order": {"agree": 3, "disagree": 0}}, "r²SCAN against r²SCAN+rVV10": {"on_each_member's_sign": {"agree": 3, "disagree": 0}, "on_each_pair's_order": {"agree": 3, "disagree": 0}, "mean_difference": 0.04, "mean_absolute_difference_as_percent_of_the_mean_size": 0.4, "mean_absolute_difference_in_changes_between_members_as_percent_of_their_mean_size": 7.7}, "PBEsol against r²SCAN+rVV10": {"on_each_member's_sign": {"agree": 3, "disagree": 0}, "on_each_pair's_order": {"agree": 3, "disagree": 0}, "mean_difference": 0.86, "mean_absolute_difference_as_percent_of_the_mean_size": 7.7, "mean_absolute_difference_in_changes_between_members_as_percent_of_their_mean_size": 3.8}, "LDA against r²SCAN+rVV10": {"on_each_member's_sign": {"agree": 3, "disagree": 0}, "on_each_pair's_order": {"agree": 3, "disagree": 0}, "mean_difference": 0.577, "mean_absolute_difference_as_percent_of_the_mean_size": 5.1, "mean_absolute_difference_in_changes_between_members_as_percent_of_their_mean_size": 3.8}}}, {"quantity": "the wurtzite phase's e33, in C/m²", "methods_and_checks": ["DFT, for one domain at 0 K, from structures that the learned potential PET-MAD proposed. Each functional has its own relaxations. Against measurements, the constants e of stress-free cells in r²SCAN+rVV10 had errors of −13 to +24% (14 values) in AlN and its alloys."], "members": [{"member": "Mg", "r²SCAN+rVV10": 1.83, "r²SCAN": 1.77, "PBEsol": 1.93, "LDA": 2.02}, {"member": "Ca", "r²SCAN+rVV10": 1.67, "r²SCAN": 1.62, "PBEsol": 1.78, "LDA": 1.87}, {"member": "Zn", "r²SCAN+rVV10": 1.74, "r²SCAN": 1.67, "PBEsol": 1.83, "LDA": 1.92}], "agreement": {"margin": 0.015, "all methods": {"on_each_member's_sign": {"agree": 3, "disagree": 0}, "on_each_pair's_order": {"agree": 3, "disagree": 0}}, "r²SCAN against r²SCAN+rVV10": {"on_each_member's_sign": {"agree": 3, "disagree": 0}, "on_each_pair's_order": {"agree": 3, "disagree": 0}, "mean_difference": -0.06, "mean_absolute_difference_as_percent_of_the_mean_size": 3.4, "mean_absolute_difference_in_changes_between_members_as_percent_of_their_mean_size": 12.5}, "PBEsol against r²SCAN+rVV10": {"on_each_member's_sign": {"agree": 3, "disagree": 0}, "on_each_pair's_order": {"agree": 3, "disagree": 0}, "mean_difference": 0.1, "mean_absolute_difference_as_percent_of_the_mean_size": 5.7, "mean_absolute_difference_in_changes_between_members_as_percent_of_their_mean_size": 12.5}, "LDA against r²SCAN+rVV10": {"on_each_member's_sign": {"agree": 3, "disagree": 0}, "on_each_pair's_order": {"agree": 3, "disagree": 0}, "mean_difference": 0.19, "mean_absolute_difference_as_percent_of_the_mean_size": 10.9, "mean_absolute_difference_in_changes_between_members_as_percent_of_their_mean_size": 12.5}}}, {"quantity": "the wurtzite phase's d33 with its plane clamped, in pm/V", "methods_and_checks": ["DFT, for one domain at 0 K, from structures that the learned potential PET-MAD proposed. Each functional has its own relaxations. Against measurements, the constants d of stress-free cells in r²SCAN+rVV10 had errors of −22 to +28% (9 values) in AlN and its alloys."], "members": [{"member": "Mg", "r²SCAN+rVV10": 5.88, "r²SCAN": 5.68, "PBEsol": 6.79, "LDA": 6.83}, {"member": "Ca", "r²SCAN+rVV10": 5.62, "r²SCAN": 5.45, "PBEsol": 6.57, "LDA": 6.59}, {"member": "Zn", "r²SCAN+rVV10": 5.24, "r²SCAN": 5.06, "PBEsol": 6.02, "LDA": 6.04}], "agreement": {"margin": 0.05, "all methods": {"on_each_member's_sign": {"agree": 3, "disagree": 0}, "on_each_pair's_order": {"agree": 3, "disagree": 0}}, "r²SCAN against r²SCAN+rVV10": {"on_each_member's_sign": {"agree": 3, "disagree": 0}, "on_each_pair's_order": {"agree": 3, "disagree": 0}, "mean_difference": -0.183, "mean_absolute_difference_as_percent_of_the_mean_size": 3.3, "mean_absolute_difference_in_changes_between_members_as_percent_of_their_mean_size": 4.7}, "PBEsol against r²SCAN+rVV10": {"on_each_member's_sign": {"agree": 3, "disagree": 0}, "on_each_pair's_order": {"agree": 3, "disagree": 0}, "mean_difference": 0.88, "mean_absolute_difference_as_percent_of_the_mean_size": 15.8, "mean_absolute_difference_in_changes_between_members_as_percent_of_their_mean_size": 26.6}, "LDA against r²SCAN+rVV10": {"on_each_member's_sign": {"agree": 3, "disagree": 0}, "on_each_pair's_order": {"agree": 3, "disagree": 0}, "mean_difference": 0.907, "mean_absolute_difference_as_percent_of_the_mean_size": 16.2, "mean_absolute_difference_in_changes_between_members_as_percent_of_their_mean_size": 26.6}}}, {"quantity": "the wurtzite phase's thickness coupling kt², in %", "methods_and_checks": ["DFT, for one domain at 0 K, from structures that the learned potential PET-MAD proposed. Each functional has its own relaxations. Against measurements, the coupling of stress-free cells in r²SCAN+rVV10 had errors of −4 to +94% (7 values) in AlN and its alloys."], "members": [{"member": "Mg", "r²SCAN+rVV10": 10.0, "r²SCAN": 9.4, "PBEsol": 11.2, "LDA": 11.9}, {"member": "Ca", "r²SCAN+rVV10": 8.6, "r²SCAN": 8.1, "PBEsol": 9.8, "LDA": 10.5}, {"member": "Zn", "r²SCAN+rVV10": 8.2, "r²SCAN": 7.7, "PBEsol": 9.2, "LDA": 9.8}], "agreement": {"margin": 0.15, "all methods": {"on_each_member's_sign": {"agree": 3, "disagree": 0}, "on_each_pair's_order": {"agree": 3, "disagree": 0}}, "r²SCAN against r²SCAN+rVV10": {"on_each_member's_sign": {"agree": 3, "disagree": 0}, "on_each_pair's_order": {"agree": 3, "disagree": 0}, "mean_difference": -0.533, "mean_absolute_difference_as_percent_of_the_mean_size": 6.0, "mean_absolute_difference_in_changes_between_members_as_percent_of_their_mean_size": 5.6}, "PBEsol against r²SCAN+rVV10": {"on_each_member's_sign": {"agree": 3, "disagree": 0}, "on_each_pair's_order": {"agree": 3, "disagree": 0}, "mean_difference": 1.13, "mean_absolute_difference_as_percent_of_the_mean_size": 12.7, "mean_absolute_difference_in_changes_between_members_as_percent_of_their_mean_size": 11.1}, "LDA against r²SCAN+rVV10": {"on_each_member's_sign": {"agree": 3, "disagree": 0}, "on_each_pair's_order": {"agree": 3, "disagree": 0}, "mean_difference": 1.8, "mean_absolute_difference_as_percent_of_the_mean_size": 20.1, "mean_absolute_difference_in_changes_between_members_as_percent_of_their_mean_size": 16.7}}}, {"quantity": "the wurtzite phase's C33, in GPa", "methods_and_checks": ["DFT, for one domain at 0 K, from structures that the learned potential PET-MAD proposed. Each functional has its own relaxations. Against measurements, the stiffness of stress-free cells in r²SCAN+rVV10 had errors of −16 to +14% (19 values) in AlN and its alloys."], "members": [{"member": "Mg", "r²SCAN+rVV10": 312.0, "r²SCAN": 312.0, "PBEsol": 285.0, "LDA": 296.0}, {"member": "Ca", "r²SCAN+rVV10": 298.0, "r²SCAN": 298.0, "PBEsol": 272.0, "LDA": 283.0}, {"member": "Zn", "r²SCAN+rVV10": 331.0, "r²SCAN": 331.0, "PBEsol": 304.0, "LDA": 318.0}], "agreement": {"margin": 1.5, "all methods": {"on_each_member's_sign": {"agree": 3, "disagree": 0}, "on_each_pair's_order": {"agree": 3, "disagree": 0}}, "r²SCAN against r²SCAN+rVV10": {"on_each_member's_sign": {"agree": 3, "disagree": 0}, "on_each_pair's_order": {"agree": 3, "disagree": 0}, "mean_difference": 0.0, "mean_absolute_difference_as_percent_of_the_mean_size": 0.0, "mean_absolute_difference_in_changes_between_members_as_percent_of_their_mean_size": 0.0}, "PBEsol against r²SCAN+rVV10": {"on_each_member's_sign": {"agree": 3, "disagree": 0}, "on_each_pair's_order": {"agree": 3, "disagree": 0}, "mean_difference": -26.7, "mean_absolute_difference_as_percent_of_the_mean_size": 8.5, "mean_absolute_difference_in_changes_between_members_as_percent_of_their_mean_size": 3.0}, "LDA against r²SCAN+rVV10": {"on_each_member's_sign": {"agree": 3, "disagree": 0}, "on_each_pair's_order": {"agree": 3, "disagree": 0}, "mean_difference": -14.7, "mean_absolute_difference_as_percent_of_the_mean_size": 4.7, "mean_absolute_difference_in_changes_between_members_as_percent_of_their_mean_size": 9.1}}}]}